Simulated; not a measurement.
{"formula": "C18H16N2S2", "space_group": "P2_1/c", "property": "orbital make-up of the electronic states", "method": {"name": "r²SCAN+rVV10, with Löwdin's projections of the states", "program": "our DFT code", "known_error": "In our tests on 61 crystals, our DFT code and VASP agreed within 0.05 eV on a centre and 1 point on a share nine times in ten, but another choice of orbitals often changes a share by 10 to 60% of itself, and typically moves a centre by 0.1 eV, or by 0.3 for an early metal's d and 0.7 for a metal's p."}, "notes": ["Our DFT code projects the states on free atoms' orbitals, made orthogonal by Löwdin's method, and our own script averages over energy, so counts and shares are approximate.", "A shell's centre is the mean energy of the middle 80% of its filled states, over all its element's atoms, and its marks are the means around their 10% and 90% points. Its count includes its share of the bonds, so a formally empty shell has one too.", "Energies are from the valence-band top, and states are counted down to −12 eV. A shell may have gaps between its marks, so its centre is a mean and needn't be a level. Weight in a distant band can pull a mark far out, and the centre too.", "The shares of the highest filled and the lowest empty state are means over any states that are degenerate with them. Those within 0.3 eV can differ, since a flatter band nearby can outweigh that state.", "The rest of the states lies in shells that aren't named, such as most elements' outer s, or in no orbital, as between the atoms.", "The remaining notes are on the crystal's structure and ground state.", "In a crystal of molecules, the gap in r²SCAN+rVV10 was typically 35 to 45% narrower than by G₀W₀ in our tests."], "caution": "Some of these results are doubtful; see the notes after them.", "values": {"filled_shells": {"C 2p": {"electrons_per_atom": 2.8, "centre_eV": -4.94, "lower_mark_eV": -9.3, "upper_mark_eV": -1.2}, "H 1s": {"electrons_per_atom": 0.7, "centre_eV": -5.91, "lower_mark_eV": -10.2, "upper_mark_eV": -2.9}, "N 2p": {"electrons_per_atom": 3.6, "centre_eV": -3.5, "lower_mark_eV": -9.3, "upper_mark_eV": -0.7}, "S 3p": {"electrons_per_atom": 3.9, "centre_eV": -2.6, "lower_mark_eV": -6.6, "upper_mark_eV": -0.1}}, "shares_within_0.3_eV_of_the_valence_band_top_percent": {"S 3p": 61, "C 2p": 26, "N 2p": 9, "H 1s": 4, "the rest": 1}, "shares_within_0.3_eV_of_the_conduction_band_bottom_percent": {"C 2p": 70, "N 2p": 15, "S 3p": 6, "H 1s": 2, "the rest": 8}, "shares_of_the_highest_filled_state_percent": {"S 3p": 54, "C 2p": 33, "N 2p": 8, "H 1s": 4, "the rest": 1}, "shares_of_the_lowest_empty_state_percent": {"C 2p": 69, "N 2p": 19, "S 3p": 3, "H 1s": 1, "the rest": 9}}, "structure": {"cell": {"a": 6.984, "b": 6.022, "c": 17.386, "beta": 93.03}, "sites": [["C", "4e", 0.0193, 0.1291, 0.3543], ["C", "4e", 0.092, 0.5836, 0.869], ["C", "4e", 0.1125, 0.2655, 0.3038], ["C", "4e", 0.259, 0.6444, 0.8331], ["C", "4e", 0.2531, 0.1673, 0.5642], ["C", "4e", 0.3419, 0.4939, 0.7845], ["C", "4e", 0.3784, 0.1595, 0.0307], ["C", "4e", 0.4244, 0.5351, 0.5711], ["C", "4e", 0.4549, 0.1921, 0.9591], ["H", "4e", 0.0563, 0.0692, 0.7919], ["H", "4e", 0.1051, 0.6914, 0.1182], ["H", "4e", 0.2494, 0.0173, 0.529], ["H", "4e", 0.3023, 0.1276, 0.6234], ["H", "4e", 0.3226, 0.693, 0.3425], ["H", "4e", 0.3669, 0.5619, 0.6272], ["H", "4e", 0.4192, 0.1581, 0.4269], ["H", "4e", 0.473, 0.5405, 0.7574], ["N", "4e", 0.2706, 0.2087, 0.2685], ["S", "4e", 0.0099, 0.2243, 0.07]], "relaxed_in": "r²SCAN+rVV10", "starting_structure": "a measured one from the Crystallography Open Database"}, "ground_state": {"method": "r²SCAN+rVV10", "program": "our DFT code", "energy_above_hull_meV_per_atom": 191, "magnetic_order": "none"}, "notes_on_the_results": {"notes": ["What a shell has below the lowest energy that is counted, as in the 2s bands of N, O and F, is left out, so its count can be short. That limit may run through a band here, so the marks and centres of H 1s may depend on it.", "The remaining notes are on the crystal's structure and ground state.", "Its volume ends 8% smaller than in the measured structure from which it began. The calculation leaves out thermal and zero-point expansion."]}, "run_times": {"this_property": ["Our DFT code, r²SCAN+rVV10 single point with density of states (76 atoms, 48 k-points, 288-point k-mesh for the density of states): 95 s on 16 vCPUs (AMD EPYC)."]}}